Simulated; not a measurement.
{"subject": "In₂O₃ with Ti on 3.12% of the In sites (9.5×10²⁰ cm⁻³)", "series": ["Dopants on 3.12% of the In sites of In₂O₃ (9.5×10²⁰ cm⁻³)", "Ti on In in In₂O₃"], "host": {"name": "In₂O₃", "space_group": "Ia-3", "conventional_vectors_ang": {"a": [0.0, 0.0, -10.157], "b": [0.0, 10.157, 0.0], "c": [10.157, 0.0, 0.0]}, "about": "Its lattice was relaxed beforehand in our DFT code, with r²SCAN.", "conduction_edge_at": "Γ", "valence_edge_at": "0.19 of the way from Γ to H"}, "cell": {"about": "One neutral dopant in a periodic cell with the undoped lattice, so the dopants form an ordered array, all of them substitutional, with no pairs, clusters or compensating defects. It doesn't show whether so much can be dissolved, or how much of it would be active in a real sample. In particular, one neutral dopant can't form a negative DX centre by taking another's electron.", "formula": "In31O48Ti", "nearest_dopants_apart_ang": 10.2, "vectors_ang": [[10.157, 0.0, 0.0], [0.0, 10.157, 0.0], [0.0, 0.0, 10.157]]}, "structure": {"method": "r²SCAN in VASP 6.6.1 (our patched build), on a k-mesh of 3×3×3, through Γ, with our own optimiser. PBEsol first relaxed 12 starts with no symmetry in a cell of 80 atoms: the dopant on each of the 2 distinct sites, and on the best one or two, with its neighbours moved out or in, with a bond broken in either of two ways, and shaken. r²SCAN then relaxed the lowest few there, each with the symmetry that it nearly had, and the best once more with no symmetry and a bond stretched. A form with less symmetry is taken only if it's lower by about 0.03 eV. In r²SCAN, a dopant whose valence differs from the replaced atom's began with a moment, and unless one is given lost it, or was lower without it. A hybrid's own relaxation, which wasn't run, might trap a carrier that this leaves free.", "site": "In 24d, beside 6 O", "point_group": "2", "keeps_the_site's_symmetry": true, "dopant's_move_ang": 0.04, "bonds_ang": ["O 1.938", "O 1.938", "O 1.976", "O 1.976", "O 2.157", "O 2.157"], "the_replaced_atom's_bonds_ang": ["O 2.135", "O 2.135", "O 2.205", "O 2.205", "O 2.228", "O 2.228"], "atoms_near_the_dopant_ang": ["Ti 0.000 0.000 0.000", "O -1.404 -0.871 -1.012", "O -1.404 0.871 1.012", "O 0.659 -1.220 1.408", "O 0.659 1.220 -1.408", "O 1.217 -1.361 -1.148", "O 1.217 1.361 1.148", "In -0.285 -2.190 -2.534", "In -0.285 2.190 2.534", "In 2.231 0.007 2.521", "In 2.231 -0.008 -2.521", "In 2.232 -2.532 0.314", "In 2.232 2.532 -0.314", "In -2.832 0.017 -2.536", "In -2.832 -0.017 2.536", "In -2.843 -2.542 -0.327", "In -2.843 2.542 0.327", "In -0.321 -2.867 2.520", "In -0.321 2.867 -2.520", "O 3.551 0.974 -1.110", "O 3.551 -0.975 1.110", "O -1.407 1.343 -3.520", "O -1.407 -1.343 3.520", "O 0.903 -0.961 -3.945", "O 0.903 0.961 3.945"], "other_forms": [{"energy_over_it_eV": 0.15, "site": "In 8b, beside 6 O", "point_group": "-3", "keeps_the_site's_symmetry": true, "dopant's_move_ang": 0.0, "bonds_ang": ["O 2.008", "O 2.008", "O 2.008", "O 2.008", "O 2.008", "O 2.008"]}], "notes": ["Another site or form lies close, and the other methods might prefer it."]}, "lattice_strain": {"method": "r²SCAN in VASP 6.6.1 (our patched build): the doped cell's stress, less the undoped cell's and corrected for the plane waves' cutoff and the forces left on its atoms, over the host's stiffness. This is the strain that would free the cell, to first order, averaged over the dopant's orientations. It includes the free carriers' own effect. The bands below are at the undoped lattice, and the gap's further change is the undoped host's under this strain, in r²SCAN.", "known_error": "Against measured lattices, for 17 dopants in Si, Ge, diamond, GaAs, GaSb and two oxides, the median error in the strain over the dopants' density was 0.25 Å³, or 9%, with every sign right, which passed our check. In those oxides, Nb's in SrTiO₃ was 1% too large, and Sn's in In₂O₃ 37% too small. It has no layered host.", "mean_linear_strain_percent": -0.079, "linear_strain_over_the_dopants'_density_ang3": -0.83, "gap's_further_change_eV": 0.013}, "bands": {"method": "Each method is a self-consistent run in VASP 6.6.1 (our patched build) on the structure above, with a Gaussian smearing of 0.08 eV and no spin–orbit coupling. Our own script unfolds its orbitals by projecting them on the host's Bloch states. A doped cell's band edge is where most of the weight of the host's edge state has gone, so the dopant's own states may lie in the gap beyond it. Where the dopant splits degenerate states, an edge or valley is the mean of those that fold onto one k-point of the cell. Changes are from the same cell with no dopant, and an edge's own shift is against the mean potential at the cores of the host's atoms beyond the dopant's neighbours. A share on an atom is that of the weight within all the atoms' spheres. Carriers count as free where over half of their orbital (or 35%, if that gives a whole number of them) lies on the host's few states nearest the edge, or nearly all on its nearest dozen, and the edge itself holds some. Two filled orbitals that share one such state evenly count as one. The plane waves reach 430 eV, with the PAW files In_d_GW, O_GW and Ti_sv. The undoped host's Fermi surface for that many carriers comes from fine k-meshes of its primitive cell, in the same method, at 0 K, and gives the rigid bands' values. The unfolded band's shift and slope at one pair of k-points then give the values with the dopant, and those with the same carriers in a uniform background in its place. Those points lie away from the array's Bragg planes, on HSE06's surface for the nearest of 0.5, 1, 2 or 3 carriers in the cell. An ordered array also slows an orbital just by mixing in the host's states that it folds nearby, as a random alloy wouldn't. So the slope is divided by that which the same mixture of up to 14 of the nearest would have in the rigid bands. The Fermi level and the edges keep the array's repulsion between those states, except among nearly level ones, whose mean is taken. The optical mass is ne²/ε₀ωp², with ωp unscreened, so a measured plasma edge lies lower by about √ε∞. It has no enhancement by phonons. None of these functionals has the carriers' dynamical screening, which narrows a real doped crystal's gap, and only the hybrid has part of their exchange. The absorption edge is the lowest vertical transition that the carriers don't block, whether or not it's allowed, with no excitons or band tails. The band that holds no carriers is taken to shift as its edge does. The array folds host states near the conduction edge onto each other, and the dopant's self-consistent potential mixes them. The scattering potential is the root-mean-square matrix element between those that first become nearly level, about 1.21 eV from the edge and 0.62 Å⁻¹ apart, times the cell's volume. Where a second band is nearly level at the same wavevector, the mean includes the element with it too, which may be zero by symmetry. In the Born approximation the rate of scattering between them goes as its square. It isn't a mobility, and says nothing of scattering between other states. It's left out where the dopant mixes them strongly with further levels. Levels are from the doped cell's valence edge, and their ranges are over the k-points that were run. The dopant's own are the states with over a quarter of their weight on it, within the energies that were looked at.", "known_error": "The masses missed our check against measured plasma energies: for 10 pairs of host and dopant, HSE06's median error was 32%, and the meta-GGAs' 19 to 34%. In HSE06, Mo in In₂O₃ got no mass, and counts as a miss. P in Ge was within 1%, Sn in In₂O₃ about 10% too light, C in GaAs 45% too heavy, and Nb in SrTiO₃ 65% too light. Two labs' masses for Al in ZnO themselves differ by a factor of 1.8. The rise of the absorption edge, or of the Fermi level over the valence edge, missed our check: for 10 donors in oxides and GaN, HSE06's was always above the measured one, by a median of 0.24 eV, or 82%, and the meta-GGAs' by 0.23 to 0.29 eV. It had the right order in 39 of the 41 pairs of one lab's samples that differ by over 0.05 eV. The gap's narrowing by carriers missed our check: for Si in β-Ga₂O₃ and Zn in GaAs, HSE06 gave only about 12% of that inferred from measurements, and the meta-GGAs about 5%. In our tests on F in ZnO and Al in Si, a cutoff of 620 eV with finer grids moved the meta-GGAs' change of gap, Fermi level and mass by at most 1%. For Al in 54 atoms of Si, a finer k-mesh moved HSE06's by 3%, 1% and under 1%. The array's shape matters. For 147 dopants in two shapes of cell, scaled to one concentration, r²SCAN's change of gap differed by a median of 0.012 eV (28% of it), and for one in ten by over 0.04 eV, or more than its own size. Between two shapes of cell, for 120 donors and acceptors in r²SCAN, the dopant's effect on the Fermi level differed by a median of 0.006 eV (2% of its depth), and for one in ten by over 0.04 eV (9%). Its effect on the mass differed by under 4% of the mass for nine in ten. ", "HSE06, a screened hybrid": {"k_mesh": "2×2×2, shifted off Γ", "spin": "It was run without spin.", "outcome": "Each dopant gives 1 free electron to the host's conduction band, or 9.5×10²⁰ cm⁻³.", "undoped_gap_eV": 2.587, "gap_change_eV": -0.015, "conduction_edge": {"shift_eV": -0.047, "weight_kept_percent": 98, "on_the_dopant_percent": 0.5}, "valence_edge": {"shift_eV": -0.032, "weight_kept_percent": 93, "on_the_dopant_percent": 0.0}, "free_electrons": {"with_the_dopant": {"fermi_level_above_the_conduction_edge_eV": 1.177, "fermi_level_above_the_valence_edge_eV": 3.749, "absorption_edge's_rise_eV": 1.172, "optical_mass_in_electron_masses": 0.382, "unscreened_plasma_energy_eV": 1.85}, "undoped_in_a_uniform_background": {"gap_change_eV": -0.108, "fermi_level_above_the_conduction_edge_eV": 1.23, "absorption_edge's_rise_eV": 1.133, "optical_mass_in_electron_masses": 0.367, "unscreened_plasma_energy_eV": 1.89}, "undoped_with_rigid_bands": {"fermi_level_above_the_conduction_edge_eV": 1.201, "absorption_edge's_rise_eV": 1.211, "optical_mass_in_electron_masses": 0.374, "unscreened_plasma_energy_eV": 1.88, "states_at_the_fermi_level_per_eV_cm3": 1.5e+21}}, "band_at_the_fermi_surface": {"slope_over_the_undoped_band's": 0.98, "with_only_the_seven_nearest_put_down_to_the_array": 0.98, "with_the_array's_own_slowing": 0.97, "weight_kept_percent": 96, "on_the_dopant_percent": 0.9, "mostly_in_its_shell": "d", "on_the_replaced_atom_when_undoped_percent": 1.6}, "scattering_potential_for_electrons_eV_ang3": 52.0, "dopant's_own_levels": [{"shell": "d", "lies": "in the conduction band", "mean_eV": 4.74, "range_eV": [4.63, 4.96], "filled_percent": 0, "on_the_dopant_percent": 67}, {"shell": "d", "lies": "in the conduction band", "mean_eV": 5.29, "range_eV": [5.27, 5.31], "filled_percent": 0, "on_the_dopant_percent": 43}], "energies_looked_at_eV": [-1.1, 6.1]}, "r²SCAN, a meta-GGA": {"k_mesh": "3×3×3, through Γ", "spin": "It was run without spin.", "outcome": "Each dopant gives 1 free electron to the host's conduction band, or 9.5×10²⁰ cm⁻³.", "undoped_gap_eV": 1.647, "gap_change_eV": 0.075, "conduction_edge": {"shift_eV": 0.043, "weight_kept_percent": 98, "on_the_dopant_percent": 0.5}, "valence_edge": {"shift_eV": -0.032, "weight_kept_percent": 92, "on_the_dopant_percent": 0.1}, "free_electrons": {"with_the_dopant": {"fermi_level_above_the_conduction_edge_eV": 1.154, "fermi_level_above_the_valence_edge_eV": 2.877, "absorption_edge's_rise_eV": 1.241, "optical_mass_in_electron_masses": 0.405, "unscreened_plasma_energy_eV": 1.8}, "undoped_in_a_uniform_background": {"gap_change_eV": -0.02, "fermi_level_above_the_conduction_edge_eV": 1.212, "absorption_edge's_rise_eV": 1.204, "optical_mass_in_electron_masses": 0.388, "unscreened_plasma_energy_eV": 1.84}, "undoped_with_rigid_bands": {"fermi_level_above_the_conduction_edge_eV": 1.207, "absorption_edge's_rise_eV": 1.219, "optical_mass_in_electron_masses": 0.389, "unscreened_plasma_energy_eV": 1.84, "states_at_the_fermi_level_per_eV_cm3": 1.6e+21}, "rigid_bands'_change_with_spin_orbit_coupling": {"fermi_level's_depth_eV": -0.001, "optical_mass_percent": 0}}, "band_at_the_fermi_surface": {"slope_over_the_undoped_band's": 0.96, "with_only_the_seven_nearest_put_down_to_the_array": 0.96, "with_the_array's_own_slowing": 0.95, "weight_kept_percent": 96, "on_the_dopant_percent": 1.0, "mostly_in_its_shell": "d", "on_the_replaced_atom_when_undoped_percent": 1.7}, "scattering_potential_for_electrons_eV_ang3": 47.0, "dopant's_own_levels": [{"shell": "d", "lies": "in the conduction band", "mean_eV": 3.64, "range_eV": [3.34, 4.1], "filled_percent": 0, "on_the_dopant_percent": 68}], "energies_looked_at_eV": [-1.2, 5.2]}, "TASK, a meta-GGA made for band gaps": {"k_mesh": "3×3×3, through Γ", "spin": "It was run without spin.", "outcome": "Each dopant gives 1 free electron to the host's conduction band, or 9.5×10²⁰ cm⁻³.", "undoped_gap_eV": 2.672, "gap_change_eV": 0.035, "conduction_edge": {"shift_eV": 0.001, "weight_kept_percent": 98, "on_the_dopant_percent": 0.6}, "valence_edge": {"shift_eV": -0.034, "weight_kept_percent": 93, "on_the_dopant_percent": 0.0}, "free_electrons": {"with_the_dopant": {"fermi_level_above_the_conduction_edge_eV": 1.066, "fermi_level_above_the_valence_edge_eV": 3.773, "absorption_edge's_rise_eV": 1.115, "optical_mass_in_electron_masses": 0.419, "unscreened_plasma_energy_eV": 1.77}, "undoped_in_a_uniform_background": {"gap_change_eV": -0.053, "fermi_level_above_the_conduction_edge_eV": 1.119, "absorption_edge's_rise_eV": 1.081, "optical_mass_in_electron_masses": 0.394, "unscreened_plasma_energy_eV": 1.83}, "undoped_with_rigid_bands": {"fermi_level_above_the_conduction_edge_eV": 1.11, "absorption_edge's_rise_eV": 1.124, "optical_mass_in_electron_masses": 0.396, "unscreened_plasma_energy_eV": 1.82, "states_at_the_fermi_level_per_eV_cm3": 1.6e+21}}, "band_at_the_fermi_surface": {"slope_over_the_undoped_band's": 0.95, "with_only_the_seven_nearest_put_down_to_the_array": 0.94, "with_the_array's_own_slowing": 0.94, "weight_kept_percent": 92, "on_the_dopant_percent": 3.2, "mostly_in_its_shell": "d", "on_the_replaced_atom_when_undoped_percent": 1.7}, "scattering_potential_for_electrons_eV_ang3": 45.0, "dopant's_own_levels": [{"shell": "d", "lies": "in the conduction band", "mean_eV": 4.14, "range_eV": [3.97, 4.56], "filled_percent": 0, "on_the_dopant_percent": 77}, {"shell": "d", "lies": "in the conduction band", "mean_eV": 5.9, "range_eV": [5.47, 6.34], "filled_percent": 0, "on_the_dopant_percent": 44}], "energies_looked_at_eV": [-1.1, 6.2]}, "LAK, a meta-GGA made for gaps and bonding": {"k_mesh": "3×3×3, through Γ", "spin": "It was run without spin.", "outcome": "Each dopant gives 1 free electron to the host's conduction band, or 9.5×10²⁰ cm⁻³.", "undoped_gap_eV": 1.913, "gap_change_eV": 0.073, "conduction_edge": {"shift_eV": 0.047, "weight_kept_percent": 98, "on_the_dopant_percent": 0.5}, "valence_edge": {"shift_eV": -0.026, "weight_kept_percent": 91, "on_the_dopant_percent": 0.1}, "free_electrons": {"with_the_dopant": {"fermi_level_above_the_conduction_edge_eV": 1.12, "fermi_level_above_the_valence_edge_eV": 3.106, "absorption_edge's_rise_eV": 1.203, "optical_mass_in_electron_masses": 0.409, "unscreened_plasma_energy_eV": 1.79}, "undoped_in_a_uniform_background": {"gap_change_eV": -0.006, "fermi_level_above_the_conduction_edge_eV": 1.174, "absorption_edge's_rise_eV": 1.178, "optical_mass_in_electron_masses": 0.391, "unscreened_plasma_energy_eV": 1.83}, "undoped_with_rigid_bands": {"fermi_level_above_the_conduction_edge_eV": 1.172, "absorption_edge's_rise_eV": 1.182, "optical_mass_in_electron_masses": 0.392, "unscreened_plasma_energy_eV": 1.83, "states_at_the_fermi_level_per_eV_cm3": 1.6e+21}}, "band_at_the_fermi_surface": {"slope_over_the_undoped_band's": 0.96, "with_only_the_seven_nearest_put_down_to_the_array": 0.96, "with_the_array's_own_slowing": 0.95, "weight_kept_percent": 96, "on_the_dopant_percent": 1.2, "mostly_in_its_shell": "d", "on_the_replaced_atom_when_undoped_percent": 1.7}, "scattering_potential_for_electrons_eV_ang3": 47.0, "dopant's_own_levels": [{"shell": "d", "lies": "in the conduction band", "mean_eV": 3.81, "range_eV": [3.54, 4.28], "filled_percent": 0, "on_the_dopant_percent": 70}], "energies_looked_at_eV": [-1.2, 5.5]}, "agreement": "The methods agree on the number of free carriers. At the undoped lattice the gap narrows in HSE06, and widens in r²SCAN, TASK and LAK. Against the rigid bands', the optical mass changes by no more than 8% in HSE06, r²SCAN, TASK and LAK."}, "run_times": ["PBEsol relaxation of a doped cell in VASP, 12 runs (80 atoms): 518 to 1,371 s each on 16 vCPUs (AMD EPYC, Intel Xeon).", "r²SCAN relaxation of a doped cell in VASP, 8 runs (80 atoms): 1,268 to 10,836 s each on 32 vCPUs (AMD EPYC).", "r²SCAN bands of the doped cell in VASP (80 atoms): 1,637 s on 32 vCPUs (AMD EPYC).", "r²SCAN bands of the undoped cell in VASP (80 atoms): 659 s on 32 vCPUs (AMD EPYC).", "r²SCAN bands of the undoped cell with carriers in a uniform background in VASP (80 atoms): 745 s on 32 vCPUs (AMD EPYC).", "TASK bands of the doped cell in VASP (80 atoms): 2,858 s on 32 vCPUs (AMD EPYC).", "the undoped cell's bands in VASP, with no result: 1,878 s on 32 vCPUs (Intel Xeon).", "TASK bands of the undoped cell in VASP (80 atoms): 966 s on 32 vCPUs (AMD EPYC).", "TASK bands of the undoped cell with carriers in a uniform background in VASP (80 atoms): 1,816 s on 32 vCPUs (AMD EPYC).", "LAK bands of the doped cell in VASP (80 atoms): 1,202 s on 32 vCPUs (Intel Xeon).", "LAK bands of the undoped cell in VASP (80 atoms): 661 s on 32 vCPUs (Intel Xeon).", "LAK bands of the undoped cell with carriers in a uniform background in VASP (80 atoms): 913 s on 32 vCPUs (AMD EPYC).", "HSE06 bands of the doped cell in VASP (80 atoms): 7,111 s on 32 vCPUs (Intel Xeon).", "HSE06 bands of the undoped cell in VASP (80 atoms): 4,072 s on 32 vCPUs (AMD EPYC).", "HSE06 bands of the undoped cell with carriers in a uniform background in VASP (80 atoms): 5,181 s on 32 vCPUs (Intel Xeon).", "r²SCAN stress of the doped cell in VASP (80 atoms): 2,108 s on 32 vCPUs (AMD EPYC).", "r²SCAN stress of the undoped cell in VASP (80 atoms): 1,470 s on 16 vCPUs (AMD EPYC)."]}